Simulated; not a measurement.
{"formula": "MgTc2O8", "space_group": "P-3m1", "property": "refractive index and optical absorption", "method": {"name": "r²SCAN+rVV10 by independent particles, moved to HSE06's gap, without excitons, local fields, phonons or spin–orbit coupling", "program": "dft", "known_error": "In our tests on 54 crystals with direct gaps over 1.2 eV, it missed the refractive index measured below the gap by 3% on average, while Abbe numbers were about a quarter too high, and absorption near the edge was often only half the measured."}, "notes": ["Local fields would lower the index and the absorption most for light polarised perpendicular to its layers. In our tests on four layered semiconductors, that index less the one within the layers was 0.2 to 0.6 too high, so a large birefringence may be half the real one, and a small one many times too small or of the wrong sign.", "The onsets share the error of HSE06's gap. In our tests on 35 oxides of early transition metals to which it gave over 4 eV, HSE06's gap was always wider than the measured one, mostly an edge of absorption, by 1.0 eV on average.", "The remaining notes are on the crystal's structure and ground state.", "The gap in r²SCAN+rVV10 is typically 20 to 30% too narrow, by our tests."], "structure": {"cell": {"a": 5.708, "c": 5.945}, "sites": [["Mg", "1a", 0, 0, 0], ["Tc", "2d", "1/3", "2/3", 0.2922], ["O", "2d", "1/3", "2/3", 0.5766], ["O", "6i", 0.1695, 0.8305, 0.1974]], "relaxed_in": "r²SCAN+rVV10", "starting_structure": "a guess, made by putting other elements into another crystal's structure, and relaxing or resizing it with learned potentials"}, "values": {"refractive_index_at_long_wavelengths": 2.01, "electronic_permittivity": 4.02, "refractive_index_at_589_nm": 2.08, "refractive_index_at_589_nm_by_polarisation": {"across c": 2.06, "along c": 2.1}, "birefringence_at_long_wavelengths": 0.034, "birefringence_at_589_nm": 0.038, "abbe_number": 20, "onset_of_direct_absorption_at_1_per_μm_eV": 4.72, "onset_above_band_gap_eV": 0.07, "onset_of_direct_absorption_at_10_per_μm_eV": 4.76, "direct_absorption_at_589_nm_per_μm": 0, "efficiency_of_an_ideal_solar_cell_0.5_μm_thick_by_direct_absorption_percent": 0.0}, "ground_state": {"method": "r²SCAN+rVV10", "program": "dft", "energy_above_hull_meV_per_atom": 0, "magnetic_order": "none"}, "notes_on_the_results": {"notes": ["Every transition is moved up by 1.02 eV, which makes the least direct gap 4.67 eV, as in HSE06. The band gap in HSE06 is 4.65 eV, and without phonons nothing is absorbed between the two.", "The transition across r²SCAN+rVV10's least direct gap, at A, is forbidden or nearly so: its Kane energy 2|p|²/m is under 0.01 eV. The first transition at that point whose mean Kane energy is 1 eV or more lies 0.32 eV higher. But absorption is strong just above that gap, so the transition across the least direct gap doesn't describe the edge.", "The polarisations' onsets lie close together: their spread, from where one reaches 1 per μm to where all do, is 0.02 eV.", "Up to 12 eV, the mean ε₂, smoothed by 0.1 eV, has peaks of 9.7 at 5.2 eV, 5.9 at 7.6 eV, 4.9 at 9.6 eV and 3.6 at 11.4 eV."]}, "run_times": {"this_property": ["HSE06 single point with band energies (11 atoms, 48 k-points, bands at 1 k-point): 10 s on 16 vCPUs (AMD EPYC).", "r²SCAN+rVV10 single point with independent-particle optics (11 atoms, 5×5×5 k-mesh, 90 bands, k·p interpolation between the k-points): 25 s on 4 vCPUs (AMD EPYC).", "r²SCAN+rVV10 single point with independent-particle optics (11 atoms, 5×5×5 k-mesh, 1 k-point for the optics, 31 empty bands): 12 s on 4 vCPUs (AMD EPYC).", "Together these used 5.1 vCPU-minutes."]}}